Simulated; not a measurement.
{"material": "amorphous BaTiO₃ on InP", "family": "amorphous insulators on silicon, germanium and other cubic channels", "design": {"channel": "InP", "host": "Ti", "guest": "Ba", "share": 0.5, "nitrogen": 0}, "what": "one periodic stack of amorphous BaTiO₃ and InP(001), with two interfaces", "formula": "Ba27In48Ti27O93P40", "method": "A stack is periodic, with two abrupt interfaces on InP(001), and has no native oxide, interlayer, hydrogen or fixed charge. Both of the channel's faces end in In. The insulator has just enough extra anions to take the electrons of the faces' cut bonds. The insulator was melted and quenched between the faces by the learned potential PET-MAD, with every mass set to 25 u, under restraints that keep the channel whole, its back bonds free of anions, the anions apart and the film unpolarised. Then r²SCAN relaxed it for up to about eight steps at one k-point, with the channel's inner planes held, and lined up the two sides by the potentials at their atoms. The insulator's edges are medians over 6 cells of the glass alone, which PET-MAD quenched and r²SCAN relaxed. They are from PBE0 with 1/ε∞ of exact exchange, in one snapshot of PET-MAD's zero-point and 300 K vibrations. The channel's edges are HSE06's at r²SCAN's lattice, with the valence edge raised as spin–orbit coupling raises r²SCAN's. The code is our DFT code, but for the channel's lattice and spin–orbit shift and the glass's ε∞, which are VASP's.", "check_against_measurements": {"summary": "This method failed its check, against internal photoemission from one group on 12 channels and photoemission from seven groups on silicon. Between channels, a change in the insulator's conduction edge over the channel's valence edge was 0.68 eV off (root mean square), where 0.5 was allowed and predicting no change gives 0.70. A change of insulator was 0.69 eV off for electrons, against 0.64, and 0.87 for holes, against 0.92. Without silica, both were about twice as far off as predicting no change. Against internal photoemission, the conduction edges of insulators other than silica lay 0.5 eV too low on silicon, on average, and 0.5 eV too high on germanium. Barriers for holes were 0.7 eV too high on average, and Al₂O₃'s and HfO₂'s on silicon 0.9 to 2.3 eV too high. Nine of the alloy channels weren't compared, SiGe among them. The channel's gap, which the barrier for electrons subtracts, is unchecked, as are the density, the permittivity and the bonds.", "properties": {}}, "caveats": ["The potential feels no long-range field, and it sets where the ions near the interface end up, and so the interface's dipole. Melting eight pairs again in r²SCAN moved their mean barriers by up to 0.7 eV, and the standard errors leave that out.", "A stack has a gap if r²SCAN gives it over 0.3 eV at its one k-point. The others are averaged in, and the mean is unsound if they are the majority.", "By our own rule, a cell is partly crystallised if its cations' strongest Bragg peak is over half a perfect crystal's. Glassy ones have 0.15 to 0.4 of it, and some lie between.", "The hybrid's gaps of these glasses can miss those of real films by about 2 eV either way. Silica's is 9.9 eV against a measured 8.9 (Afanas'ev and Stesmans, 2000)."], "this_stack": {"electron_barrier_ev": 2.504, "hole_barrier_ev": 2.056, "r2scan_gap_at_one_k_point_ev": 1.731}, "mean_of_all_stacks": {"electron_barrier_ev": 2.608, "hole_barrier_ev": 1.951, "percent_with_a_gap": 100.0}, "partly_crystallised": false, "strongest_bragg_peak_of_the_cations": 0.291, "mean_atom_of_the_channel_faces": {"bonds_to_insulator_anions": 2.375, "bonds_to_insulator_cations": 0.188, "bonds_along_the_face": 0.0, "share_with_under_four_bonds": 0.0}, "largest_force_left_ev_angstrom": 0.438, "quench_ps": 13.8, "structure_from_learned_potential": {"lattice_angstrom": [[11.81, 0.0, 0.0], [0.0, 11.81, 0.0], [0.0, 0.0, 35.836]], "sites_fractional": [["In", 0.9996, 0.0121, 0.4165], ["In", 0.2941, 0.3025, 0.424], ["In", 0.0015, 0.5369, 0.424], ["In", 0.237, 0.7546, 0.408], ["In", 0.5328, 0.0219, 0.4094], ["In", 0.744, 0.2368, 0.403], ["In", 0.4943, 0.5274, 0.4045], ["In", 0.758, 0.7409, 0.4133], ["P", 0.1323, 0.3864, 0.3796], ["P", 0.3775, 0.1374, 0.3775], ["P", 0.1237, 0.8925, 0.3704], ["P", 0.3617, 0.6356, 0.3642], ["P", 0.6229, 0.3844, 0.3704], ["P", 0.8842, 0.1233, 0.3675], ["P", 0.6368, 0.8754, 0.3706], ["P", 0.8821, 0.6213, 0.3698], ["In", 0.0131, 0.261, 0.332], ["In", 0.2591, 0.0111, 0.3307], ["In", 0.0035, 0.7545, 0.3297], ["In", 0.2429, 0.4933, 0.3293], ["In", 0.4991, 0.2521, 0.3304], ["In", 0.7539, 0.0008, 0.328], ["In", 0.5047, 0.7569, 0.3291], ["In", 0.7529, 0.5011, 0.3288], ["P", 0.125, 0.125, 0.2884], ["P", 0.375, 0.375, 0.2884], ["P", 0.125, 0.625, 0.2884], ["P", 0.375, 0.875, 0.2884], ["P", 0.625, 0.125, 0.2884], ["P", 0.875, 0.375, 0.2884], ["P", 0.625, 0.625, 0.2884], ["P", 0.875, 0.875, 0.2884], ["In", 0.0, 0.0, 0.2472], ["In", 0.25, 0.25, 0.2472], ["In", 0.0, 0.5, 0.2472], ["In", 0.25, 0.75, 0.2472], ["In", 0.5, 0.0, 0.2472], ["In", 0.75, 0.25, 0.2472], ["In", 0.5, 0.5, 0.2472], ["In", 0.75, 0.75, 0.2472], ["P", 0.125, 0.375, 0.206], ["P", 0.375, 0.125, 0.206], ["P", 0.125, 0.875, 0.206], ["P", 0.375, 0.625, 0.206], ["P", 0.625, 0.375, 0.206], ["P", 0.875, 0.125, 0.206], ["P", 0.625, 0.875, 0.206], ["P", 0.875, 0.625, 0.206], ["In", 0.0, 0.25, 0.1648], ["In", 0.25, 0.0, 0.1648], ["In", 0.0, 0.75, 0.1648], ["In", 0.25, 0.5, 0.1648], ["In", 0.5, 0.25, 0.1648], ["In", 0.75, 0.0, 0.1648], ["In", 0.5, 0.75, 0.1648], ["In", 0.75, 0.5, 0.1648], ["P", 0.125, 0.125, 0.1236], ["P", 0.375, 0.375, 0.1236], ["P", 0.125, 0.625, 0.1236], ["P", 0.375, 0.875, 0.1236], ["P", 0.625, 0.125, 0.1236], ["P", 0.875, 0.375, 0.1236], ["P", 0.625, 0.625, 0.1236], ["P", 0.875, 0.875, 0.1236], ["In", 0.0027, 0.0004, 0.0808], ["In", 0.2497, 0.2505, 0.0808], ["In", 0.0023, 0.5017, 0.0813], ["In", 0.251, 0.7415, 0.0804], ["In", 0.503, 0.9974, 0.0828], ["In", 0.7504, 0.25, 0.0812], ["In", 0.4985, 0.4983, 0.0798], ["In", 0.7467, 0.7518, 0.0831], ["P", 0.1244, 0.3734, 0.0376], ["P", 0.3774, 0.1199, 0.04], ["P", 0.1073, 0.857, 0.0399], ["P", 0.3623, 0.606, 0.0369], ["P", 0.6237, 0.3663, 0.0375], ["P", 0.8838, 0.1353, 0.0378], ["P", 0.6235, 0.8729, 0.0401], ["P", 0.8719, 0.6289, 0.042], ["In", 0.9827, 0.28, 0.9917], ["In", 0.2593, 0.968, 0.0085], ["In", 0.9404, 0.7754, 0.993], ["In", 0.2403, 0.4511, 0.9826], ["In", 0.5197, 0.2133, 0.9962], ["In", 0.7544, 0.0041, 0.0019], ["In", 0.4859, 0.7441, 0.0027], ["In", 0.7617, 0.4971, 0.9993], ["O", 0.2607, 0.7852, 0.6253], ["Ti", 0.6084, 0.7716, 0.5404], ["Ba", 0.4738, 0.2302, 0.7793], ["O", 0.1641, 0.6256, 0.7167], ["Ba", 0.2747, 0.6164, 0.4956], ["O", 0.9966, 0.1475, 0.4558], ["O", 0.561, 0.5361, 0.8932], ["O", 0.6812, 0.766, 0.4862], ["Ti", 0.3687, 0.8111, 0.6635], ["O", 0.9367, 0.7182, 0.7485], ["O", 0.8833, 0.8179, 0.6678], ["O", 0.5318, 0.1906, 0.6455], ["O", 0.8789, 0.0763, 0.5604], ["O", 0.2458, 0.2813, 0.961], ["Ba", 0.3178, 0.4745, 0.7311], ["Ti", 0.4589, 0.0761, 0.6706], ["O", 0.8913, 0.4111, 0.9682], ["O", 0.611, 0.9252, 0.5432], ["Ti", 0.9479, 0.2901, 0.4702], ["Ti", 0.9766, 0.716, 0.556], ["O", 0.9399, 0.8136, 0.5119], ["O", 0.7816, 0.5358, 0.7588], ["Ti", 0.1898, 0.8205, 0.5791], ["O", 0.1124, 0.5074, 0.9471], ["O", 0.886, 0.4028, 0.6735], ["O", 0.5252, 0.9201, 0.4587], ["O", 0.8479, 0.9007, 0.9676], ["Ti", 0.1452, 0.2652, 0.8006], ["Ba", 0.2368, 0.9538, 0.8411], ["O", 0.9007, 0.3128, 0.5938], ["Ba", 0.0535, 0.6604, 0.6525], ["O", 0.7151, 0.5168, 0.5033], ["O", 0.3666, 0.3647, 0.88], ["O", 0.9511, 0.539, 0.893], ["O", 0.4495, 0.3521, 0.6028], ["O", 0.0118, 0.5789, 0.8094], ["Ti", 0.967, 0.56, 0.9405], ["Ba", 0.7528, 0.9919, 0.4905], ["Ti", 0.9749, 0.3324, 0.6396], ["Ti", 0.1774, 0.771, 0.7312], ["O", 0.1791, 0.0405, 0.9635], ["O", 0.1975, 0.4039, 0.7898], ["Ba", 0.4175, 0.0238, 0.5181], ["O", 0.4047, 0.4313, 0.4423], ["Ti", 0.4151, 0.5018, 0.9023], ["O", 0.3612, 0.864, 0.8882], ["O", 0.6991, 0.9497, 0.6191], ["Ti", 0.5578, 0.0207, 0.8364], ["O", 0.6363, 0.5409, 0.6298], ["O", 0.8734, 0.6567, 0.4546], ["O", 0.478, 0.1449, 0.8589], ["O", 0.4664, 0.2389, 0.5371], ["O", 0.0233, 0.2427, 0.7702], ["Ba", 0.2555, 0.2697, 0.6335], ["O", 0.7404, 0.7002, 0.5504], ["Ti", 0.3197, 0.2888, 0.5249], ["Ti", 0.9117, 0.8482, 0.7162], ["O", 0.7203, 0.6802, 0.8876], ["O", 0.6392, 0.1362, 0.4358], ["O", 0.3381, 0.6046, 0.8765], ["O", 0.4937, 0.0854, 0.719], ["O", 0.4438, 0.6867, 0.6656], ["O", 0.3623, 0.5251, 0.9492], ["Ba", 0.6592, 0.3669, 0.6695], ["Ba", 0.7741, 0.495, 0.5806], ["O", 0.0436, 0.7929, 0.848], ["O", 0.4811, 0.7181, 0.5121], ["Ti", 0.7903, 0.6413, 0.5011], ["Ba", 0.7957, 0.5134, 0.8454], ["O", 0.0204, 0.2126, 0.9331], ["O", 0.3672, 0.8585, 0.9798], ["O", 0.251, 0.1592, 0.7905], ["O", 0.8804, 0.8748, 0.4343], ["Ti", 0.7787, 0.6985, 0.7665], ["O", 0.254, 0.9081, 0.5459], ["O", 0.6783, 0.2676, 0.5839], ["O", 0.6351, 0.9388, 0.8691], ["O", 0.6088, 0.4182, 0.8051], ["O", 0.3005, 0.2299, 0.477], ["O", 0.3199, 0.8269, 0.7127], ["O", 0.1381, 0.684, 0.5565], ["Ti", 0.6253, 0.5059, 0.7667], ["Ti", 0.9894, 0.7965, 0.464], ["Ti", 0.0066, 0.7283, 0.8051], ["O", 0.9112, 0.9909, 0.731], ["Ti", 0.9741, 0.2125, 0.8792], ["O", 0.2323, 0.3204, 0.7018], ["O", 0.5433, 0.7762, 0.5889], ["Ba", 0.2447, 0.735, 0.9312], ["O", 0.8121, 0.628, 0.9559], ["Ti", 0.1755, 0.1685, 0.9388], ["O", 0.9207, 0.6651, 0.5978], ["Ti", 0.5689, 0.9376, 0.5986], ["O", 0.8345, 0.7455, 0.8109], ["O", 0.1443, 0.7907, 0.7802], ["O", 0.955, 0.0755, 0.8609], ["O", 0.486, 0.9176, 0.6521], ["O", 0.5898, 0.6633, 0.4283], ["Ba", 0.147, 0.4957, 0.8599], ["O", 0.2925, 0.4376, 0.5315], ["O", 0.0888, 0.4284, 0.6252], ["O", 0.1039, 0.6816, 0.4436], ["O", 0.731, 0.1919, 0.5154], ["O", 0.0178, 0.7151, 0.9448], ["Ba", 0.537, 0.8919, 0.7482], ["O", 0.9305, 0.594, 0.5272], ["Ba", 0.5027, 0.9537, 0.931], ["O", 0.7441, 0.8052, 0.7307], ["O", 0.0852, 0.9149, 0.4609], ["O", 0.6137, 0.6636, 0.7774], ["Ba", 0.6058, 0.332, 0.4835], ["O", 0.5678, 0.7277, 0.9506], ["Ti", 0.5186, 0.7646, 0.4628], ["O", 0.0472, 0.8684, 0.5837], ["O", 0.0392, 0.4156, 0.4645], ["Ba", 0.7034, 0.2907, 0.9258], ["O", 0.8187, 0.326, 0.4464], ["Ba", 0.8694, 0.839, 0.8932], ["O", 0.0872, 0.2781, 0.8502], ["O", 0.8459, 0.2876, 0.8714], ["Ba", 0.8605, 0.0946, 0.7938], ["O", 0.2143, 0.218, 0.5519], ["O", 0.0308, 0.1943, 0.6525], ["Ba", 0.6825, 0.7379, 0.6545], ["Ba", 0.077, 0.0549, 0.524], ["O", 0.9403, 0.2753, 0.5209], ["O", 0.3697, 0.7475, 0.4466], ["Ba", 0.0728, 0.4226, 0.5523], ["O", 0.4891, 0.0664, 0.5867], ["Ba", 0.4447, 0.568, 0.6039], ["O", 0.6374, 0.0798, 0.7978], ["O", 0.4611, 0.9259, 0.8124], ["Ti", 0.6645, 0.6211, 0.9307], ["Ti", 0.5307, 0.23, 0.5903], ["Ba", 0.9137, 0.006, 0.6293], ["O", 0.6519, 0.4765, 0.9542], ["Ti", 0.821, 0.2129, 0.5547], ["Ba", 0.1453, 0.1261, 0.716], ["O", 0.3115, 0.082, 0.6655], ["O", 0.4777, 0.2206, 0.9368], ["O", 0.5473, 0.4357, 0.7297], ["O", 0.0782, 0.8454, 0.7026], ["Ti", 0.3939, 0.2215, 0.8944], ["Ba", 0.5165, 0.7348, 0.8541], ["O", 0.2613, 0.1395, 0.896], ["O", 0.6497, 0.1145, 0.9725], ["Ba", 0.9996, 0.4615, 0.7444]]}, "structure_after_r2scan": {"lattice_angstrom": [[11.81, 0.0, 0.0], [0.0, 11.81, 0.0], [0.0, 0.0, 35.836]], "sites_fractional": [["In", 0.9769, 0.0136, 0.4193], ["In", 0.2904, 0.2939, 0.4203], ["In", 0.992, 0.5353, 0.427], ["In", 0.226, 0.7501, 0.4108], ["In", 0.5216, 0.0102, 0.4083], ["In", 0.7178, 0.2342, 0.4036], ["In", 0.4886, 0.5234, 0.4066], ["In", 0.7469, 0.7339, 0.4162], ["P", 0.1273, 0.389, 0.381], ["P", 0.3721, 0.1312, 0.3757], ["P", 0.1149, 0.8927, 0.3734], ["P", 0.3561, 0.6353, 0.3669], ["P", 0.6153, 0.3876, 0.3687], ["P", 0.8732, 0.1297, 0.3695], ["P", 0.6334, 0.8683, 0.3709], ["P", 0.8763, 0.6202, 0.373], ["In", 0.0103, 0.2604, 0.3328], ["In", 0.2518, 0.0038, 0.3309], ["In", 0.0009, 0.7524, 0.3312], ["In", 0.2419, 0.4927, 0.33], ["In", 0.4956, 0.2489, 0.3298], ["In", 0.7515, 0.9983, 0.329], ["In", 0.4999, 0.7522, 0.3294], ["In", 0.7528, 0.5003, 0.3291], ["P", 0.125, 0.125, 0.2884], ["P", 0.375, 0.375, 0.2884], ["P", 0.125, 0.625, 0.2884], ["P", 0.375, 0.875, 0.2884], ["P", 0.625, 0.125, 0.2884], ["P", 0.875, 0.375, 0.2884], ["P", 0.625, 0.625, 0.2884], ["P", 0.875, 0.875, 0.2884], ["In", 0.0, 0.0, 0.2472], ["In", 0.25, 0.25, 0.2472], ["In", 0.0, 0.5, 0.2472], ["In", 0.25, 0.75, 0.2472], ["In", 0.5, 0.0, 0.2472], ["In", 0.75, 0.25, 0.2472], ["In", 0.5, 0.5, 0.2472], ["In", 0.75, 0.75, 0.2472], ["P", 0.125, 0.375, 0.206], ["P", 0.375, 0.125, 0.206], ["P", 0.125, 0.875, 0.206], ["P", 0.375, 0.625, 0.206], ["P", 0.625, 0.375, 0.206], ["P", 0.875, 0.125, 0.206], ["P", 0.625, 0.875, 0.206], ["P", 0.875, 0.625, 0.206], ["In", 0.0, 0.25, 0.1648], ["In", 0.25, 0.0, 0.1648], ["In", 0.0, 0.75, 0.1648], ["In", 0.25, 0.5, 0.1648], ["In", 0.5, 0.25, 0.1648], ["In", 0.75, 0.0, 0.1648], ["In", 0.5, 0.75, 0.1648], ["In", 0.75, 0.5, 0.1648], ["P", 0.125, 0.125, 0.1236], ["P", 0.375, 0.375, 0.1236], ["P", 0.125, 0.625, 0.1236], ["P", 0.375, 0.875, 0.1236], ["P", 0.625, 0.125, 0.1236], ["P", 0.875, 0.375, 0.1236], ["P", 0.625, 0.625, 0.1236], ["P", 0.875, 0.875, 0.1236], ["In", 0.0064, 0.9965, 0.0803], ["In", 0.2505, 0.2498, 0.081], ["In", 0.0048, 0.5, 0.0814], ["In", 0.2497, 0.7422, 0.0803], ["In", 0.5042, 0.9969, 0.0831], ["In", 0.7508, 0.2495, 0.0807], ["In", 0.5004, 0.4969, 0.0802], ["In", 0.7487, 0.7503, 0.0835], ["P", 0.1302, 0.3767, 0.0378], ["P", 0.3792, 0.1197, 0.0408], ["P", 0.1056, 0.8508, 0.039], ["P", 0.3631, 0.6042, 0.0377], ["P", 0.6234, 0.3662, 0.0366], ["P", 0.8882, 0.1357, 0.0381], ["P", 0.6253, 0.8717, 0.041], ["P", 0.8732, 0.6268, 0.0429], ["In", 0.9889, 0.2822, 0.9935], ["In", 0.2616, 0.965, 0.0107], ["In", 0.9274, 0.764, 0.9898], ["In", 0.2522, 0.4604, 0.9839], ["In", 0.5184, 0.2124, 0.996], ["In", 0.7583, 0.0019, 0.0033], ["In", 0.4846, 0.745, 0.004], ["In", 0.7645, 0.4962, 0.9987], ["O", 0.2461, 0.8214, 0.6314], ["Ti", 0.5806, 0.7859, 0.5461], ["Ba", 0.4383, 0.2499, 0.7794], ["O", 0.2039, 0.7118, 0.7094], ["Ba", 0.2493, 0.6641, 0.5073], ["O", 0.9385, 0.1421, 0.4628], ["O", 0.5704, 0.5504, 0.8916], ["O", 0.6607, 0.7731, 0.4944], ["Ti", 0.3592, 0.8547, 0.6676], ["O", 0.9469, 0.7522, 0.7516], ["O", 0.862, 0.8689, 0.6797], ["O", 0.4872, 0.238, 0.6418], ["O", 0.8456, 0.0776, 0.5526], ["O", 0.2634, 0.2881, 0.9644], ["Ba", 0.2772, 0.5308, 0.7436], ["Ti", 0.4236, 0.1285, 0.6706], ["O", 0.8984, 0.4133, 0.9692], ["O", 0.5879, 0.9405, 0.5456], ["Ti", 0.8948, 0.2897, 0.4744], ["Ti", 0.9608, 0.7539, 0.5636], ["O", 0.926, 0.8277, 0.5158], ["O", 0.7815, 0.5832, 0.7374], ["Ti", 0.182, 0.8484, 0.5836], ["O", 0.1207, 0.5067, 0.9478], ["O", 0.8409, 0.3642, 0.6807], ["O", 0.5091, 0.9141, 0.459], ["O", 0.8467, 0.9004, 0.9667], ["Ti", 0.1474, 0.2615, 0.8032], ["Ba", 0.2355, 0.9597, 0.8422], ["O", 0.81, 0.251, 0.6064], ["Ba", 0.0354, 0.7186, 0.6641], ["O", 0.704, 0.5282, 0.5115], ["O", 0.374, 0.3754, 0.8822], ["O", 0.9592, 0.5321, 0.8927], ["O", 0.3879, 0.3946, 0.5997], ["O", 0.0747, 0.5846, 0.7969], ["Ti", 0.9765, 0.5559, 0.9402], ["Ba", 0.733, 0.9944, 0.4894], ["Ti", 0.9133, 0.3085, 0.6402], ["Ti", 0.1907, 0.8411, 0.7334], ["O", 0.1872, 0.0498, 0.9669], ["O", 0.2451, 0.3759, 0.7957], ["Ba", 0.4148, 0.0535, 0.5145], ["O", 0.4153, 0.4035, 0.4405], ["Ti", 0.4248, 0.5139, 0.9023], ["O", 0.3702, 0.8741, 0.8892], ["O", 0.6689, 0.9795, 0.6207], ["Ti", 0.5478, 0.0348, 0.8346], ["O", 0.6241, 0.5534, 0.6373], ["O", 0.8544, 0.6639, 0.4632], ["O", 0.464, 0.1598, 0.8546], ["O", 0.4096, 0.2685, 0.5352], ["O", 0.0242, 0.2629, 0.7724], ["Ba", 0.1985, 0.3331, 0.6403], ["O", 0.7016, 0.7055, 0.5614], ["Ti", 0.2673, 0.3051, 0.5162], ["Ti", 0.8994, 0.8941, 0.7276], ["O", 0.7262, 0.7005, 0.8907], ["O", 0.6235, 0.1242, 0.4354], ["O", 0.3469, 0.6126, 0.8754], ["O", 0.4917, 0.1443, 0.7153], ["O", 0.4571, 0.7469, 0.6734], ["O", 0.37, 0.5384, 0.949], ["Ba", 0.6244, 0.3719, 0.6775], ["Ba", 0.7546, 0.4901, 0.5862], ["O", 0.0765, 0.772, 0.8508], ["O", 0.4614, 0.723, 0.5174], ["Ti", 0.7704, 0.6568, 0.5102], ["Ba", 0.7884, 0.5225, 0.8512], ["O", 0.0306, 0.2177, 0.9357], ["O", 0.3686, 0.859, 0.9803], ["O", 0.2288, 0.1395, 0.7909], ["O", 0.8642, 0.8719, 0.436], ["Ti", 0.7971, 0.7123, 0.7708], ["O", 0.2557, 0.907, 0.5459], ["O", 0.6132, 0.3236, 0.5741], ["O", 0.632, 0.961, 0.8675], ["O", 0.745, 0.4009, 0.7873], ["O", 0.2644, 0.2203, 0.4725], ["O", 0.3226, 0.9131, 0.7149], ["O", 0.1169, 0.7088, 0.5686], ["Ti", 0.6662, 0.5077, 0.7639], ["Ti", 0.9704, 0.798, 0.467], ["Ti", 0.0366, 0.7284, 0.8046], ["O", 0.8985, 0.035, 0.7441], ["Ti", 0.986, 0.2068, 0.8821], ["O", 0.1573, 0.4369, 0.6996], ["O", 0.5098, 0.8072, 0.5939], ["Ba", 0.247, 0.7427, 0.9293], ["O", 0.8185, 0.6311, 0.958], ["Ti", 0.1868, 0.1779, 0.9426], ["O", 0.8953, 0.7544, 0.6079], ["Ti", 0.5396, 0.971, 0.5984], ["O", 0.8713, 0.7201, 0.8167], ["O", 0.1628, 0.8194, 0.7828], ["O", 0.9779, 0.0695, 0.8637], ["O", 0.4469, 0.9746, 0.6498], ["O", 0.5803, 0.6601, 0.4341], ["Ba", 0.1593, 0.5, 0.859], ["O", 0.2331, 0.4533, 0.5149], ["O", 0.99, 0.4208, 0.6161], ["O", 0.0861, 0.6833, 0.4481], ["O", 0.659, 0.1718, 0.5208], ["O", 0.0207, 0.7122, 0.9431], ["Ba", 0.5496, 0.9509, 0.7443], ["O", 0.9051, 0.622, 0.5418], ["Ba", 0.5133, 0.9545, 0.933], ["O", 0.747, 0.8413, 0.749], ["O", 0.0652, 0.9188, 0.4628], ["O", 0.6604, 0.6338, 0.7946], ["Ba", 0.5793, 0.3543, 0.4917], ["O", 0.5737, 0.7294, 0.9536], ["Ti", 0.5038, 0.7614, 0.467], ["O", 0.0451, 0.9137, 0.5825], ["O", 0.9909, 0.4086, 0.4671], ["Ba", 0.7161, 0.2804, 0.9295], ["O", 0.7696, 0.3256, 0.4502], ["Ba", 0.8928, 0.8411, 0.8907], ["O", 0.0889, 0.2835, 0.852], ["O", 0.8502, 0.2682, 0.873], ["Ba", 0.8341, 0.1653, 0.8015], ["O", 0.1581, 0.2462, 0.5448], ["O", 0.0088, 0.1945, 0.6527], ["Ba", 0.6889, 0.7611, 0.6486], ["Ba", 0.0563, 0.0568, 0.5231], ["O", 0.8635, 0.2997, 0.5255], ["O", 0.3549, 0.7402, 0.4508], ["Ba", 0.0347, 0.4365, 0.5455], ["O", 0.4657, 0.1013, 0.5837], ["Ba", 0.4364, 0.6017, 0.6161], ["O", 0.6212, 0.101, 0.7959], ["O", 0.4626, 0.9335, 0.8092], ["Ti", 0.6708, 0.6295, 0.9314], ["Ti", 0.4754, 0.275, 0.5867], ["Ba", 0.887, 0.0203, 0.6235], ["O", 0.6641, 0.4774, 0.9506], ["Ti", 0.7656, 0.2048, 0.5543], ["Ba", 0.0973, 0.1288, 0.7182], ["O", 0.2787, 0.1601, 0.6751], ["O", 0.4882, 0.2177, 0.9355], ["O", 0.5361, 0.4485, 0.7437], ["O", 0.0682, 0.9052, 0.7113], ["Ti", 0.3968, 0.2295, 0.895], ["Ba", 0.5218, 0.7493, 0.8535], ["O", 0.2638, 0.1494, 0.8984], ["O", 0.6502, 0.1113, 0.9747], ["Ba", 0.9662, 0.4439, 0.7373]]}, "definitions": "The barrier for holes is the channel's valence edge less the insulator's, and that for electrons is the insulator's conduction edge less the channel's. By our own rule, the glass's valence edge passes over one filled level for every 20 anions, which in oxides usually puts it 0.2 to 0.7 eV under the highest, and with nitrogen can put it further. Its conduction edge passes over up to as many empty levels that are spread over fewer than ten atoms.", "run_times": ["r²SCAN and HSE06 on the channel's crystal in our DFT code (8 atoms): 28 s on 16 vCPUs (AMD EPYC).", "melt, quench and vibrations of the glass with PET-MAD, 6 runs (100 atoms): 1,839 to 3,179 s each on 4 vCPUs (AMD EPYC).", "r²SCAN relaxation of the glass in our DFT code, 6 runs (100 atoms): 161 to 1,033 s each on 16 vCPUs (AMD EPYC, Intel Xeon).", "levels of the glass in our DFT code, once with HSE06 and twice with dielectric-dependent PBE0, 6 runs (100 atoms): 462 to 707 s each on 16 vCPUs (AMD EPYC, Intel Xeon).", "melt and quench of the insulator on the channel with PET-MAD, 10 runs (235 atoms): 760 to 1,197 s each on 16 vCPUs (AMD EPYC, Intel Xeon).", "r²SCAN relaxation of the stack in our DFT code, 10 runs (235 atoms): 251 to 952 s each on 16 vCPUs (AMD EPYC, Intel Xeon)."]}